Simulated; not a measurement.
{"formula": "TaPd3Au2", "space_group": "Cmmm", "property": "electric field gradients and quadrupole couplings", "method": {"name": "r²SCAN", "program": "our DFT code", "known_error": "These runs use's own PAW data, which differ from the ground state's."}, "notes": ["The gradients are for atoms at rest. Vzz is the tensor's principal value of largest size. A coupling is the size of eQVzz/h, for the isotope's tabulated quadrupole moment Q (Stone, IAEA, INDC(NDS)-0833, 2021). A site's number counts its element's sites in the structure's order.", "Spin–orbit coupling is left out, which can move the gradients at and beside Ta and Au. In our tests it moved some heavy elements' by next to nothing, and Bi's in Bi₂Se₃ by over half."], "caution": "Some of these results are doubtful; see the notes after them.", "structure": {"cell": {"a": 4.04, "b": 12.167, "c": 3.898}, "sites": [["Ta", "2a", 0, 0, 0], ["Pd", "2c", 0.5, 0, 0.5], ["Pd", "4j", 0, 0.1583, 0.5], ["Au", "4i", 0, 0.3379, 0]], "relaxed_in": "r²SCAN", "starting_structure": "a calculated one from the Alexandria database"}, "values": {"sites": {"Ta": {"Vzz_1e21_V_per_m2": 4.7, "asymmetry": 0.53, "isotope": "181Ta", "quadrupole_coupling_size_MHz": 360, "highest_NQR_line_MHz": 74.9}, "Pd1": {"Vzz_1e21_V_per_m2": -8.99, "asymmetry": 0.2, "isotope": "105Pd", "quadrupole_coupling_size_MHz": 143, "highest_NQR_line_MHz": 42.7}, "Pd2": {"Vzz_1e21_V_per_m2": -4.18, "asymmetry": 0.52, "isotope": "105Pd", "quadrupole_coupling_size_MHz": 66.8, "highest_NQR_line_MHz": 19.1}, "Au": {"Vzz_1e21_V_per_m2": -7.15, "asymmetry": 0.94, "Vzz_axis": "along c", "isotope": "197Au", "quadrupole_coupling_size_MHz": 94.6, "highest_NQR_line_MHz": 53.8}}}, "ground_state": {"method": "r²SCAN", "program": "our DFT code", "energy_above_hull_meV_per_atom": 36, "magnetic_order": "none"}, "notes_on_the_results": {"notes": ["By Löwdin's projections in our DFT code, Au's d orbitals hold 9.63 electrons, and dxy + dx²−y² − (dxz + dyz)/2 − dz² is −0.05, with z along the axis of Vzz. These counts move charge from anions to cations, so they compare only between sites with like neighbours, and to about 0.03 electron. A positive imbalance makes Vzz more positive, but uneven p orbitals, which aren't counted, often outweigh it.", "The gradient at Pd1 and Pd2 is what is left of large parts that cancel. In our repeats of gradients over 0.3 × 10²¹ V/m² that passed our other checks, our DFT code's and VASP's sizes differed by over a quarter at 3 of 36 sites of Pd.", "The gradient at Au is less sure than the known error says. Those of linear gold(I) were 11 to 38% too small, and those of square-planar gold(III) up to 1.9 mm/s off, most of all where the measured one is near zero.", "At Ta, Pd1 and Pd2, a coarser mesh of k-points may change the gradient by up to a quarter, or by 0.04 × 10²¹ V/m² where it is small.", "Where the asymmetry is near 1, Vzz's sign and axis say little."]}, "run_times": {"this_property": ["Our DFT code, r²SCAN single point with electric field gradients (6 atoms, 4,200 k-points): 82 s on 4 vCPUs (Intel Xeon).", "Our DFT code, r²SCAN single point with electric field gradients on a coarser k-mesh as a check (6 atoms, 1,920 k-points): 75 s on 4 vCPUs (Intel Xeon).", "Our DFT code, r²SCAN single point (6 atoms, 864 k-points): 27 s on 4 vCPUs (AMD EPYC).", "Together these used 12 vCPU-minutes."]}}